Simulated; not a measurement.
{"formula": "NaTlSrF6", "space_group": "P-31c", "property": "band gap", "method": {"name": "HSE06, without phonons or spin–orbit coupling, but for the values that name the coupling", "program": "dft"}, "notes": ["The change that spin–orbit coupling makes to the gap is from HSE06 made self-consistent with it."], "values": {"band_gap_eV": 5.77, "gap_type": "direct", "valence_top_at": "Γ", "conduction_bottom_at": "Γ", "least_direct_gap_eV": 5.77, "band_gap_with_spin_orbit_eV": 5.74, "least_direct_gap_with_spin_orbit_eV": 5.74}, "structure": {"cell": {"a": 5.77, "c": 10.319}, "sites": [["Na", "2c", "1/3", "2/3", 0.25], ["Tl", "2d", "2/3", "1/3", 0.25], ["Sr", "2b", 0, 0, 0], ["F", "12i", 0.0144, 0.3523, 0.6361]], "relaxed_in": "r²SCAN", "starting_structure": "a calculated one from the Alexandria database"}, "ground_state": {"method": "r²SCAN", "program": "dft", "energy_above_hull_meV_per_atom": 52, "band_gap_eV": 4.46, "band_gap_with_spin_orbit_eV": 4.44, "magnetic_order": "none"}, "notes_on_the_results": {"on_the_method": {"known_error": "In our tests on ten ionic halides to which it gave 4 to 6 eV, HSE06 was 1.1 to 2.6 eV narrower than the measured band gap."}}, "run_times": {"this_property": ["HSE06 single point with band energies (18 atoms, 32 k-points, bands at 1 k-point): 19 s on 16 vCPUs (Intel Xeon).", "HSE06 single point (18 atoms, 18 k-points): 10 s on 16 vCPUs (Intel Xeon).", "HSE06+SOC single point (18 atoms, 18 k-points): 63 s on 16 vCPUs (Intel Xeon).", "Together these used 25 vCPU-minutes."]}}